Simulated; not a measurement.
{"formula": "Hf4MnBi2", "space_group": "I4/mcm", "property": "Bader charges", "method": {"name": "r²SCAN, with Bader's analysis of the density", "program": "our DFT code", "known_error": "In our tests on over 100 crystals, our DFT code's and VASP's mean charges of an element differed by 0.01 e in the median, and by about 0.3 e at most, in perchlorates, where our DFT code's match a calculation with all the electrons."}, "notes": ["A Bader charge is not an oxidation state: in a salt it's usually smaller, and in an alloy it also counts how the atoms share the space.", "Our own script averages the atoms' charges, and gives any maximum of the density on a bond between two like atoms of a non-metal or metalloid to those atoms.", "Electrons between the atoms, as in an electride, count as an atom's unless the density has a maximum there.", "The values leave out spin–orbit coupling.", "The remaining notes are on the crystal's structure and ground state.", "r²SCAN can give a metal moments that are too large, or that the real one lacks, and can choose the wrong order."], "structure": {"cell": {"a": 11.016, "c": 5.308}, "sites": [["Hf", "16k", 0.0814, 0.1951, 0], ["Mn", "4a", 0, 0, 0.25], ["Bi", "8h", 0.1398, 0.6398, 0]], "relaxed_in": "r²SCAN", "starting_structure": "a calculated one, made by putting other elements into a structure from the Materials Project or the Crystallography Open Database and relaxing it with the learned potential PET-OMat"}, "values": {"mean_charges_e": {"Hf": 1.06, "Mn": -1.71, "Bi": -1.27}, "mean_basin_volumes_Å3": {"Hf": 17.4, "Mn": 18.4, "Bi": 36.5}}, "ground_state": {"method": "r²SCAN", "program": "our DFT code", "energy_above_hull_meV_per_atom": 0, "magnetic_order": "antiferromagnetic"}, "run_times": {"this_property": ["Our DFT code, r²SCAN single point with Bader charges (28 atoms, 160 k-points, spin-polarised): 8.2 min on 16 vCPUs (Intel Xeon)."]}}